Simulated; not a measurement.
{"formula": "BaAg2MgV2O8", "space_group": "P-3", "property": "orbital make-up of the electronic states", "method": {"name": "r²SCAN, with Löwdin's projections of the states", "program": "our DFT code", "known_error": "In our tests on 61 crystals, our DFT code and VASP agreed within 0.05 eV on a centre and 1 point on a share nine times in ten, but another choice of orbitals often changes a share by 10 to 60% of itself, and typically moves a centre by 0.1 eV, or by 0.3 for an early metal's d and 0.7 for a metal's p."}, "notes": ["Our DFT code projects the states on free atoms' orbitals, made orthogonal by Löwdin's method, and our own script averages over energy, so counts and shares are approximate.", "A shell's centre is the mean energy of the middle 80% of its filled states, over all its element's atoms, and its marks are the means around their 10% and 90% points. Its count includes its share of the bonds, so a formally empty shell has one too.", "What a shell has below the lowest energy that is counted, as in the 2s bands of N, O and F, is left out, so its count can be short.", "Energies are from the valence-band top, and states are counted down to −12 eV, or −17 for Ba 5p. A shell may have gaps between its marks, so its centre is a mean and needn't be a level. Weight in a distant band can pull a mark far out, and the centre too.", "The shares of the highest filled and the lowest empty state are means over any states that are degenerate with them. Those within 0.3 eV can differ, since a flatter band nearby can outweigh that state.", "The rest of the states lies in shells that aren't named, such as most elements' outer s, or in no orbital, as between the atoms. Most metals' empty p shells aren't projected on, so their neighbours' counts and shares take in part of that weight.", "The empty d shell of Ba is projected on for the shares, and not for the counts.", "The d shell of Ba is wide enough to take in part of the neighbours' states, so its weight in the filled states can be too high.", "These states are calculated without spin–orbit coupling, which would split Ba 5p.", "The remaining notes are on the crystal's structure and ground state.", "r²SCAN puts Cu's and Ag's filled d levels too high, so such a compound's gap is typically 0.8 to 1.5 eV too narrow, and can close."], "values": {"filled_shells": {"Ag 4d": {"electrons_per_atom": 9.9, "centre_eV": -1.45, "lower_mark_eV": -3.5, "upper_mark_eV": -0.3}, "Ba 5p": {"electrons_per_atom": 5.9, "centre_eV": -11.13, "lower_mark_eV": -11.2, "upper_mark_eV": -10.7}, "V 3d": {"electrons_per_atom": 3.0, "centre_eV": -3.77, "lower_mark_eV": -4.7, "upper_mark_eV": -1.8}, "O 2p": {"electrons_per_atom": 5.0, "centre_eV": -2.83, "lower_mark_eV": -4.4, "upper_mark_eV": -0.7}}, "shares_within_0.3_eV_of_the_valence_band_top_percent": {"Ag 4d": 54, "O 2p": 42, "V 3d": 1, "the rest": 2}, "shares_within_0.3_eV_of_the_conduction_band_bottom_percent": {"V 3d": 66, "O 2p": 24, "Ba 5d": 1, "Ag 4d": 1, "the rest": 8}, "shares_of_the_highest_filled_state_percent": {"Ag 4d": 54, "O 2p": 43, "V 3d": 1, "the rest": 1}, "shares_of_the_lowest_empty_state_percent": {"V 3d": 66, "O 2p": 19, "Ba 5d": 2, "the rest": 13}}, "structure": {"cell": {"a": 5.509, "c": 7.215}, "sites": [["Ag", "2d", "1/3", "2/3", 0.3174], ["Ba", "1a", 0, 0, 0], ["Mg", "1b", 0, 0, 0.5], ["V", "2d", "1/3", "2/3", 0.7489], ["O", "2d", "1/3", "2/3", 0.9815], ["O", "6g", 0.0897, 0.3332, 0.6757]], "relaxed_in": "r²SCAN", "starting_structure": "a calculated one from the Materials Cloud three-dimensional crystals database, as copied in the data set Massive Atomic Diversity"}, "ground_state": {"method": "r²SCAN", "program": "our DFT code", "energy_above_hull_meV_per_atom": 0, "magnetic_order": "none"}, "notes_on_the_results": {"notes": ["The highest energy at which Ba 5p holds most of the states is −11.05 eV, and the next band begins 6.00 eV above that."]}, "run_times": {"this_property": ["Our DFT code, r²SCAN single point with density of states, 2 runs (14 atoms, 144 k-points, 1,152-point k-mesh for the density of states): 11 to 27 s each on 16 vCPUs (AMD EPYC).", "Of these, the runs added for the analysis of the shells used 2.9 vCPU-minutes.", "Of these, the runs added for the analysis of the band edges used 7.2 vCPU-minutes."]}}